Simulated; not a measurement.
{"material": "amorphous Ge₁₉As₁₇S₃₃Se₃₁", "family": "infrared chalcogenide glasses", "design": {"base": "S", "second": "Ge", "second_percent": 19, "third": "Se", "third_percent": 31, "fourth": "As", "fourth_percent": 17}, "nominal_atomic_percent": {"As": 17.0, "Ge": 19.0, "S": 33.0, "Se": 31.0}, "method": "One cell of this glass, which learned potentials quenched from the melt and DFT then relaxed. One cell's values scatter about the glass's. The melts were cooled under a load, which was chosen to bring six trial glasses near their measured densities. So fast a quench leaves more disorder than a real glass has, and the composition may really crystallise or unmix. VASP then calculated the cells in r²SCAN+rVV10 at one k-point, without spin. A cell counts as relaxed if no force is over 0.15 eV/Å. A learned potential proposes how the ions follow a strain or a field, and directions in which it slides are pinned. That can leave one cell's modulus a fifth too high. The moduli are Voigt's averages, an upper bound. Neighbours are counted within 0.4 Å of the sum of their covalent radii but not across four-membered rings, and their means are over the atoms. The mean bond length averages each kind of bond's median. The formation energy is from the elements' crystals and molecules, whose runs had their own cutoff and k-meshes, with no correction. The electrons' responses are plain r²SCAN's. The spectrum is of independent electrons on a finer mesh, with the empty bands raised by HSE06's shift. Tauc's line is fitted where α is 100,000 to 400,000 per cm. The index is at 1550 nm, from that spectrum alone. The index leaves out the defects' absorption, below the Tauc gap or under 0.25 eV in r²SCAN. A nearly gapless cell's index can be a fifth from the others'.", "check_against_measurements": {"summary": "Against measurements on chalcogenide films and glasses, this method's mean error, and its root-mean-square error in a change, were: density 3% low and 4% (32 cases, and 1 with no value); Young's modulus 14% low and 20% (32 cases); index 7% high and 11% (18 cases); dielectric constant κ 4% high and 24% (8 cases, and 2 with no value); Tauc gap 22% low and 29% (27 cases). Over amorphous materials of all sorts, they were 1% high and 2% for 50 bond lengths, and 1% high and 13% for 53 coordination numbers. Between like materials the Tauc gap did no better than predicting no change. There were too few cases to judge dielectric constant κ. No formation energy or thermal conductivity was compared.", "properties": {"density": {"bar": "met", "least_change_taken_as_resolved": "10%"}, "Young's modulus": {"bar": "missed, with an error in a change of 20%, against a bar of 13% and 44% for predicting no change", "least_change_taken_as_resolved": "22%"}, "refractive index": {"bar": "missed, with an error in a change of 11%, against a bar of 3.5% and 22% for predicting no change", "least_change_taken_as_resolved": "13%"}, "mean bond length": {"bar": "missed, with an error in a change of 2.7% among films, against a bar of 2% and 22% for predicting no change", "least_change_taken_as_resolved": "4%"}, "mean coordination number": {"bar": "missed, with an error in a change of 13% (15% among films), against a bar of 10% and 69% for predicting no change", "least_change_taken_as_resolved": "17%"}}, "failed": {"Tauc gap, between like materials": "an error in a change of 29%, against a bar of 9% and 24% for predicting no change"}}, "atoms_in_the_cell": {"As": 16, "Ge": 18, "S": 32, "Se": 30}, "density_g_per_cm3": 3.559, "youngs_modulus_gpa": 14.712, "mean_coordination": 2.542, "mean_bond_length_angstrom": 2.321, "formation_energy_ev_per_atom": -0.164, "static_dielectric_constant": 8.268, "refractive_index": 2.4, "tauc_gap_ev": 2.083, "bulk_modulus_gpa": 11.707, "shear_modulus_gpa": 5.7, "electronic_dielectric_constant": 5.755, "hse06_gap_between_levels_at_gamma_ev": 1.209, "failures": [], "structure_from_the_learned_potential": {"cubic_cell_side_angstrom": 13.943, "positions_angstrom": {"As": [[8.048, 8.294, 5.338], [6.661, 4.077, 2.194], [11.326, 9.609, 8.802], [11.253, 13.101, 1.997], [1.84, 4.186, 4.969], [1.303, 0.438, 0.105], [12.872, 11.965, 11.557], [4.436, 2.784, 0.18], [5.294, 7.956, 3.295], [3.519, 0.684, 2.727], [9.356, 4.135, 13.836], [8.658, 11.154, 0.171], [11.421, 4.277, 12.438], [11.142, 6.266, 9.354], [13.759, 2.758, 5.406], [2.607, 7.804, 1.093]], "Ge": [[5.694, 13.498, 10.039], [2.954, 9.947, 5.624], [5.286, 3.169, 5.559], [10.274, 9.711, 2.879], [8.57, 4.943, 10.771], [9.982, 6.516, 2.815], [0.712, 2.981, 12.14], [0.602, 11.338, 8.122], [8.691, 12.79, 11.269], [13.751, 8.524, 12.791], [13.158, 7.845, 2.165], [8.615, 12.179, 8.054], [1.981, 12.633, 5.057], [8.282, 1.25, 6.299], [5.926, 11.0, 12.399], [11.125, 1.705, 3.793], [6.333, 2.83, 8.87], [1.573, 5.657, 11.103]], "S": [[0.549, 3.91, 10.133], [2.822, 2.653, 1.832], [11.983, 6.841, 3.759], [8.868, 6.25, 9.01], [8.462, 6.23, 4.402], [12.885, 3.015, 3.374], [6.33, 1.213, 5.213], [0.387, 7.547, 10.851], [4.306, 7.717, 9.637], [6.84, 9.504, 3.829], [7.846, 10.72, 11.247], [10.512, 4.655, 1.747], [5.081, 4.5, 3.808], [12.795, 6.971, 0.145], [1.424, 0.25, 3.561], [8.237, 1.726, 8.475], [9.399, 8.202, 1.485], [10.053, 13.023, 9.557], [1.253, 7.426, 2.909], [4.382, 12.099, 11.217], [10.199, 3.361, 10.73], [7.174, 0.43, 11.453], [6.589, 12.052, 0.331], [11.665, 7.643, 7.667], [1.91, 1.123, 11.981], [12.085, 9.921, 12.25], [1.142, 10.641, 4.487], [5.296, 4.882, 0.586], [1.756, 4.734, 13.151], [9.088, 13.116, 6.079], [9.97, 9.454, 5.053], [6.403, 12.348, 8.259]], "Se": [[10.024, 1.226, 1.773], [3.088, 2.513, 6.167], [1.017, 5.721, 6.695], [6.095, 7.794, 10.909], [12.508, 10.16, 2.296], [11.667, 4.148, 8.269], [6.289, 1.81, 1.407], [6.177, 4.537, 7.249], [6.466, 3.926, 10.954], [8.862, 6.242, 12.724], [3.38, 13.299, 0.686], [11.974, 13.469, 4.254], [9.804, 2.848, 5.38], [3.437, 5.694, 9.63], [8.993, 9.843, 8.1], [12.606, 2.3, 13.119], [1.523, 9.665, 0.008], [5.365, 8.755, 12.942], [4.247, 11.931, 5.254], [2.211, 9.622, 7.851], [12.751, 4.895, 6.267], [3.977, 7.832, 5.334], [0.998, 11.448, 10.474], [9.103, 11.811, 2.533], [12.358, 11.046, 7.198], [1.173, 13.435, 7.143], [4.033, 9.533, 2.004], [10.031, 12.938, 13.168], [13.817, 12.432, 13.735], [4.446, 1.376, 9.154]]}}, "structure_relaxed_by_dft": {"cubic_cell_side_angstrom": 14.016, "positions_angstrom": {"As": [[8.163, 8.391, 5.255], [6.582, 4.191, 2.128], [11.372, 9.619, 8.92], [11.347, 13.213, 2.061], [1.833, 4.568, 5.14], [1.32, 0.506, 0.036], [13.065, 12.098, 11.533], [4.281, 2.827, 0.261], [5.444, 8.06, 3.202], [3.456, 0.707, 2.754], [9.316, 4.059, 0.11], [8.71, 11.169, 0.136], [11.318, 4.242, 12.676], [11.216, 6.241, 9.472], [13.753, 3.218, 5.723], [2.689, 7.924, 0.981]], "Ge": [[5.745, 13.554, 10.088], [3.051, 9.902, 5.599], [5.205, 3.073, 5.521], [10.444, 9.756, 2.864], [8.563, 4.928, 10.911], [10.19, 6.565, 2.831], [0.483, 3.066, 12.269], [0.694, 11.346, 8.106], [8.77, 12.818, 11.322], [13.917, 8.697, 12.836], [13.326, 7.948, 2.085], [8.657, 12.203, 8.082], [1.968, 12.564, 4.96], [8.288, 1.184, 6.278], [5.97, 11.033, 12.432], [11.293, 1.726, 3.952], [6.333, 2.759, 8.867], [1.479, 5.706, 11.311]], "S": [[0.202, 4.12, 10.336], [2.736, 2.711, 1.975], [12.213, 6.93, 3.724], [8.885, 6.411, 9.304], [8.632, 6.31, 4.381], [13.088, 2.965, 3.566], [6.328, 1.145, 5.207], [0.66, 7.756, 10.945], [4.222, 7.47, 9.678], [7.009, 9.622, 3.709], [7.92, 10.735, 11.323], [10.723, 4.704, 1.765], [5.175, 4.597, 3.879], [12.891, 7.138, 0.045], [1.369, 0.03, 3.397], [8.242, 1.675, 8.471], [9.592, 8.234, 1.465], [10.105, 13.043, 9.578], [1.353, 7.465, 2.786], [4.423, 12.153, 11.279], [10.192, 3.363, 10.891], [7.239, 0.378, 11.511], [6.642, 12.047, 0.323], [11.757, 7.672, 7.821], [1.732, 1.24, 11.957], [12.248, 10.095, 12.294], [1.185, 10.513, 4.498], [5.087, 4.961, 0.612], [1.553, 4.751, 13.361], [9.087, 13.099, 6.089], [10.119, 9.501, 5.049], [6.445, 12.306, 8.361]], "Se": [[10.147, 1.253, 1.913], [3.018, 2.353, 5.843], [1.76, 5.96, 6.9], [6.043, 7.875, 10.82], [12.658, 10.262, 2.248], [11.384, 4.215, 8.161], [6.199, 1.892, 1.436], [6.017, 4.446, 7.279], [6.489, 3.836, 10.974], [8.697, 6.109, 12.981], [3.506, 13.623, 0.518], [12.042, 13.487, 4.323], [9.887, 2.78, 5.527], [3.507, 5.447, 10.12], [9.066, 9.873, 8.096], [12.532, 2.265, 13.316], [1.541, 9.859, 0.071], [5.39, 8.781, 12.92], [4.262, 11.938, 5.171], [2.368, 9.677, 7.877], [12.231, 5.027, 6.127], [4.075, 7.795, 5.204], [1.104, 11.483, 10.462], [9.221, 11.819, 2.489], [12.472, 11.036, 7.318], [1.12, 13.428, 7.022], [4.138, 9.628, 1.932], [10.089, 12.993, 13.241], [13.965, 12.533, 13.734], [4.454, 1.299, 9.173]]}}, "run_times": ["melt and quench on a learned NEP in LAMMPS, and an anneal on PET-MAD-S 1.6, 6 runs (96 to 104 atoms): 1,356 to 1,738 s each on 4 vCPUs (AMD EPYC).", "r²SCAN+rVV10 relaxation in VASP, 6 runs (96 to 104 atoms): 389 to 1,231 s each on 16 vCPUs (AMD EPYC, Intel Xeon).", "r²SCAN response to a field in VASP, 4 runs (96 to 104 atoms): 841 to 5,105 s each on 16 vCPUs (AMD EPYC, Intel Xeon).", "r²SCAN+rVV10 force constants in VASP, 4 runs (96 to 104 atoms): 438 to 1,805 s each on 16 vCPUs (AMD EPYC, Intel Xeon).", "r²SCAN+rVV10 elastic constants in VASP, 6 runs (96 to 104 atoms): 762 to 1,788 s each on 16 vCPUs (AMD EPYC, Intel Xeon).", "HSE06 levels in VASP, 4 runs (96 to 104 atoms): 147 to 250 s each on 16 vCPUs (AMD EPYC).", "r²SCAN optical spectrum in VASP, 4 runs (96 to 104 atoms): 627 to 1,286 s each on 16 vCPUs (AMD EPYC)."]}